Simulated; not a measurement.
{"series": "Ti(C2H5)CpCl2* → Ti(C2H4)CpCl2* + H* (Cp is cyclopentadienyl, C5H5), on the clean faces of conductors", "what_changes": "the face", "about": "These values are gathered from the members' own records, and the series may have further members that aren't given here. A pair of members is compared in the methods that have both. The methods disagree on it if two put it in opposite orders, each by more than any stated margin, and it's otherwise too close to tell if one is within that margin. Signs are counted likewise. A percentage is null where the mean size is within the margin. Agreement between methods doesn't show that they're right.", "quantities": [{"quantity": "the reaction's energy, in eV", "methods_and_checks": ["Plane-wave PAW DFT. rev-vdW-DF2 made the structures and vibrations, from starts that learned potentials proposed, and r²SCAN+rVV10, optB88-vdW and RPBE are single points on those structures. optB88-vdW is close kin to rev-vdW-DF2, so their agreement shows little, and RPBE has no dispersion, so it binds large fragments too weakly. A star marks what is adsorbed. Each fragment is alone in its cell on a clean face, where a film that grows is crowded and rough. Energies are electronic, with no zero-point energy unless they say so. Against 9 binding energies of H, O and small molecules on Ru, Rh and Ir, derived from measurements, the mean absolute error was 0.33 eV (29% of the mean size) in rev-vdW-DF2, 0.49 (43%) in r²SCAN+rVV10, 0.33 (29%) in optB88-vdW and 0.29 (25%) in RPBE. In rev-vdW-DF2, all of them were too strong. RPBE's error is mostly that of NH₃ and two alkanes, which it binds too weakly or not at all. In rev-vdW-DF2, 7 differences between them of over 0.2 eV (0.61 on average) were 25% off, and 100% had the right sign. So rev-vdW-DF2 missed our pass mark (0.2 eV and 25%, with differences under 50% off and 85% right in sign). Trends between faces are barely tested. No measured case had a halogen, a precursor or a large ligand, or was on Mo or a compound. In all 26 whole reactions that were checked against tabulated enthalpies (of metal halides, carbonyls and RuO₄), all four methods put the way from the gaseous precursor to the film too far uphill, by a mean 1.6 to 1.9 eV a molecule (47% to 57% of the mean size). Their spread doesn't show this error, and how it's shared among the steps is unknown."], "members": [{"member": "Al₃Ti(110)", "note": "Ti(C2H5)CpCl2* is 0.31 eV higher in rev-vdW-DF2 in the lowest pose found with no bond past the usual limit.", "rev-vdW-DF2": 0.46, "r²SCAN+rVV10": 0.49, "optB88-vdW": 0.47, "RPBE": 0.65}, {"member": "γ-TiAl(110)", "rev-vdW-DF2": 0.17, "r²SCAN+rVV10": 0.13, "optB88-vdW": 0.18, "RPBE": 0.26}], "agreement": {"margin": 0.05, "all methods but RPBE": {"on_each_member's_sign": {"agree": 2, "disagree": 0}, "on_each_pair's_order": {"agree": 1, "disagree": 0}}, "all methods": {"on_each_member's_sign": {"agree": 2, "disagree": 0}, "on_each_pair's_order": {"agree": 1, "disagree": 0}}, "r²SCAN+rVV10 against rev-vdW-DF2": {"on_each_member's_sign": {"agree": 2, "disagree": 0}, "on_each_pair's_order": {"agree": 1, "disagree": 0}, "mean_difference": -0.005, "mean_absolute_difference_as_percent_of_the_mean_size": 11.1, "mean_absolute_difference_in_changes_between_members_as_percent_of_their_mean_size": 24.1}, "optB88-vdW against rev-vdW-DF2": {"on_each_member's_sign": {"agree": 2, "disagree": 0}, "on_each_pair's_order": {"agree": 1, "disagree": 0}, "mean_difference": 0.01, "mean_absolute_difference_as_percent_of_the_mean_size": 3.2, "mean_absolute_difference_in_changes_between_members_as_percent_of_their_mean_size": 0.0}, "RPBE against rev-vdW-DF2": {"on_each_member's_sign": {"agree": 2, "disagree": 0}, "on_each_pair's_order": {"agree": 1, "disagree": 0}, "mean_difference": 0.14, "mean_absolute_difference_as_percent_of_the_mean_size": 44.4, "mean_absolute_difference_in_changes_between_members_as_percent_of_their_mean_size": 34.5}}}, {"quantity": "the barrier, as the rise from the reactants to the highest of them, the top and the products, in eV", "methods_and_checks": ["Plane-wave PAW DFT. rev-vdW-DF2 made the structures and vibrations, from starts that learned potentials proposed, and r²SCAN+rVV10, optB88-vdW and RPBE are single points on those structures. optB88-vdW is close kin to rev-vdW-DF2, so their agreement shows little, and RPBE has no dispersion, so it binds large fragments too weakly. A star marks what is adsorbed. Each fragment is alone in its cell on a clean face, where a film that grows is crowded and rough. Energies are electronic, with no zero-point energy unless they say so. Against 15 barriers of small molecules on Ru, Rh, Ir and NiAl, derived from measurements (three are those of functionals that match molecular beams, one of them RPBE), the mean absolute error was 0.41 eV (46% of the mean size) in rev-vdW-DF2, 0.50 (55%) in r²SCAN+rVV10, 0.35 (39%) in optB88-vdW and 0.16 (18%) in RPBE. On average rev-vdW-DF2 put the 7 from the gas 0.56 eV (77%) too low, the 5 splittings on the surface 0.29 eV (31%) too low and the 3 recombinations 0.28 eV (22%) too high. In rev-vdW-DF2, 29 differences between them of over 0.2 eV (0.87 on average) were 58% off, and 86% had the right sign. So rev-vdW-DF2 missed our pass mark (0.2 eV and 25%, with differences under 50% off and 85% right in sign). RPBE met it. Trends between faces are barely tested. No measured case had a halogen, a precursor or a large ligand, or was on Mo or a silicide. In all 26 whole reactions that were checked against tabulated enthalpies (of metal halides, carbonyls and RuO₄), all four methods put the way from the gaseous precursor to the film too far uphill, by a mean 1.6 to 1.9 eV a molecule (47% to 57% of the mean size). Their spread doesn't show this error, and how it's shared among the steps is unknown."], "members": [{"member": "Al₃Ti(110)", "note": "Ti(C2H5)CpCl2* is 0.31 eV higher in rev-vdW-DF2 in the lowest pose found with no bond past the usual limit. The top has a moment in r²SCAN+rVV10 that differs from rev-vdW-DF2's by over 2 μB, so that energy may include the slab's own magnetism. ", "rev-vdW-DF2": 0.88, "r²SCAN+rVV10": 0.91, "optB88-vdW": 0.87, "RPBE": 0.81}, {"member": "γ-TiAl(110)", "note": "The top has a moment, but r²SCAN+rVV10 would make the whole slab a magnet. So that method ran without spin, and its energy includes rev-vdW-DF2's change with spin, of 0.00 eV. The top has a moment in RPBE that differs from rev-vdW-DF2's by over 2 μB, so that energy may include the slab's own magnetism. ", "rev-vdW-DF2": 0.98, "r²SCAN+rVV10": 1.06, "optB88-vdW": 0.99, "RPBE": 0.91}], "agreement": {"margin": 0.05, "all methods but RPBE": {"on_each_member's_sign": {"agree": 2, "disagree": 0}, "on_each_pair's_order": {"agree": 1, "disagree": 0}}, "all methods": {"on_each_member's_sign": {"agree": 2, "disagree": 0}, "on_each_pair's_order": {"agree": 1, "disagree": 0}}, "r²SCAN+rVV10 against rev-vdW-DF2": {"on_each_member's_sign": {"agree": 2, "disagree": 0}, "on_each_pair's_order": {"agree": 1, "disagree": 0}, "mean_difference": 0.055, "mean_absolute_difference_as_percent_of_the_mean_size": 5.9, "mean_absolute_difference_in_changes_between_members_as_percent_of_their_mean_size": 50.0}, "optB88-vdW against rev-vdW-DF2": {"on_each_member's_sign": {"agree": 2, "disagree": 0}, "on_each_pair's_order": {"agree": 1, "disagree": 0}, "mean_difference": 0.0, "mean_absolute_difference_as_percent_of_the_mean_size": 1.1, "mean_absolute_difference_in_changes_between_members_as_percent_of_their_mean_size": 20.0}, "RPBE against rev-vdW-DF2": {"on_each_member's_sign": {"agree": 2, "disagree": 0}, "on_each_pair's_order": {"agree": 1, "disagree": 0}, "mean_difference": -0.07, "mean_absolute_difference_as_percent_of_the_mean_size": 7.5, "mean_absolute_difference_in_changes_between_members_as_percent_of_their_mean_size": 0.0}}}]}